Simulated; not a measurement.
{"material": "amorphous Sb₂₃Ge₇S₅₀Se₂₀", "nominal_atomic_percent": {"Ge": 7.0, "S": 50.0, "Sb": 23.0, "Se": 20.0}, "how_its_cells_were_made": "A learned potential (a NEP) cooled 6 melts of about 100 atoms (starting temperature 1200 K) at 0.7 K/ps, under 0.3 GPa, and another, PET-MAD, annealed them. VASP, in r²SCAN+rVV10 without spin, then relaxed each glass's atoms and volume at 0 K. The melts were cooled under a load, which was chosen to bring six trial glasses near their measured densities. So fast a quench leaves more disorder than a real glass has, and the composition may really crystallise or unmix.", "cell": "Number 3 of 6. One cell's values scatter about the glass's.", "atoms_in_the_cell": {"Ge": 7, "S": 49, "Sb": 22, "Se": 20}, "structure": {"method": "A learned potential's quench, last relaxed in r²SCAN+rVV10 by our DFT code.", "cubic_cell_side_angstrom": 13.936, "positions_angstrom": {"Ge": [[0.65, 9.59, 0.45], [2.74, 3.72, 6.67], [12.22, 0.55, 4.75], [13.55, 9.75, 8.97], [2.59, 1.16, 12.9], [13.24, 0.82, 11.72], [4.9, 7.7, 12.92]], "S": [[10.44, 2.23, 1.94], [5.83, 9.75, 12.74], [5.81, 13.58, 5.6], [2.04, 5.02, 4.97], [4.1, 13.85, 8.6], [1.46, 0.59, 11.08], [13.68, 1.68, 3.56], [4.14, 12.55, 5.26], [7.87, 0.73, 13.84], [1.27, 2.38, 7.66], [12.51, 12.81, 12.55], [11.28, 13.03, 3.29], [10.36, 6.81, 5.46], [3.68, 6.96, 11.22], [1.37, 10.77, 6.14], [4.75, 13.14, 2.02], [12.57, 10.33, 1.04], [6.99, 11.39, 9.3], [9.33, 0.6, 8.62], [0.06, 11.92, 9.28], [2.38, 4.05, 3.16], [12.12, 9.41, 7.26], [13.79, 5.49, 8.71], [4.75, 2.83, 6.32], [12.01, 4.53, 8.3], [11.36, 5.92, 11.36], [3.03, 3.27, 13.16], [12.37, 0.94, 9.74], [12.7, 5.37, 3.19], [6.55, 12.22, 1.96], [7.5, 1.05, 7.78], [1.62, 10.05, 12.45], [9.33, 10.87, 11.94], [3.72, 7.38, 0.83], [1.8, 0.04, 0.73], [4.85, 9.62, 6.91], [7.39, 2.63, 4.04], [10.37, 1.52, 5.55], [7.3, 12.72, 0.03], [8.84, 9.21, 0.98], [4.63, 0.26, 12.51], [12.87, 13.48, 6.61], [3.31, 5.07, 8.3], [4.39, 4.06, 2.78], [8.84, 3.7, 13.0], [7.9, 8.14, 10.03], [9.02, 5.48, 2.14], [0.35, 7.4, 0.74], [1.99, 10.64, 1.98]], "Sb": [[10.07, 4.66, 4.2], [6.18, 0.5, 9.9], [11.71, 12.21, 10.28], [13.0, 10.74, 5.37], [3.28, 12.03, 0.33], [10.44, 6.34, 8.97], [1.3, 7.75, 11.41], [4.96, 9.97, 9.35], [10.61, 4.37, 0.64], [10.19, 3.32, 10.99], [2.51, 3.15, 9.74], [5.0, 1.9, 4.07], [12.81, 6.44, 5.38], [9.7, 11.37, 0.31], [9.05, 13.88, 4.19], [12.18, 7.88, 1.94], [8.13, 8.64, 12.52], [5.61, 2.47, 13.13], [5.05, 6.41, 4.94], [1.38, 13.12, 7.02], [12.44, 0.96, 1.39], [4.6, 9.12, 2.31]], "Se": [[9.01, 0.75, 10.79], [8.64, 4.53, 9.25], [5.74, 7.58, 7.17], [6.81, 7.76, 3.31], [6.84, 6.37, 12.95], [10.51, 7.23, 12.94], [13.73, 8.5, 4.02], [7.18, 9.66, 4.69], [12.17, 9.43, 10.8], [3.26, 8.2, 4.27], [2.44, 13.91, 4.65], [0.51, 4.63, 10.65], [9.27, 11.86, 5.91], [3.51, 12.11, 9.82], [9.35, 10.45, 4.03], [1.65, 8.55, 8.95], [8.56, 9.86, 8.88], [7.64, 4.35, 5.43], [5.93, 3.01, 10.58], [13.14, 2.62, 13.27]]}}, "density": {"method": "The volume that VASP's r²SCAN+rVV10 gave after the learned potential's quench.", "known_error": "It was about 4% under the measured density in 32 chalcogenide glasses and films.", "g_per_cm3": 3.89}, "thermal_conductivity": {"method": "Calculated by the harmonic theory of Allen and Feldman, in r²SCAN+rVV10 without spin, by our plane-wave PAW DFT code. That relaxed the cell's atoms again at its volume, to 0.003 eV/Å, and found its force constants by perturbation theory, at 300 eV and Γ. They were interpolated to 4×4×4 wavevectors. The long-ranged forces of the Born charges are left out in this cell, where the filled and empty levels at that k-point, which may be a defect's, lie within 0.5 eV, and the levels there are smeared by 0.05 eV. A mode's diffusivity sums its couplings to the others by the heat flux, and we gave that sum's delta function a Gaussian's standard deviation of 0.48 meV, which is four spacings of the lower half of the modes. The modes have Bose–Einstein statistics, and the structure is frozen at every temperature. Anharmonicity, the long free paths of sound waves, any electrons' heat and a film's interfaces are left out.", "known_error": "It usually reads low, and it failed its check on changes. For about 35 chalcogenide glasses and films at room temperature, it gave a median of about 0.75 of the measured value, and 0.6 to 1.15 for eight in ten. Most bulk selenides read about 0.7, as did Ge₂Sb₂Te₅, the best-measured film, while one laboratory's films and two Te-rich glasses mostly read high. It followed the changes among bulk Ge–Ga–Se glasses, but among like tellurides it did worse than assuming none. Other temperatures are unchecked, and many such glasses soften or crystallise below 600 K.", "at_300_k_w_per_m_k": 0.155, "along_x_y_and_z_at_300_k_w_per_m_k": [0.169, 0.135, 0.161], "by_temperature_w_per_m_k": {"100 K": 0.139, "150 K": 0.148, "200 K": 0.152, "250 K": 0.154, "300 K": 0.155, "400 K": 0.156, "500 K": 0.157, "600 K": 0.157}}, "run_times": ["r²SCAN+rVV10 relaxation, perturbation theory and Allen–Feldman sums in our DFT code (98 atoms): 572 s on 16 vCPUs (AMD EPYC)."]}